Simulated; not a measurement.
{"formula": "VF4", "space_group": "Cmmm", "property": "band gap", "method": {"name": "HSE06, without phonons or spin–orbit coupling", "program": "dft", "known_error": "In our tests on 44 magnetic insulators of 3d metals, HSE06 missed the measured gap, mostly an edge of absorption, by 0.7 eV on average, and was usually too wide."}, "notes": ["The least direct gap is taken within one spin.", "HSE06's band edges were sought on its k-mesh, at points where the ground state's bands lie at or near their edges, and where its own levels pointed to a narrower gap. So a place that symmetry doesn't fix is usually taken from those bands, and is only rough.", "Excitations within a partly filled d shell can absorb light far below this gap.", "Coordinates of k are in the reciprocal axes of the conventional cell.", "The remaining notes are on the crystal's structure and ground state.", "r²SCAN+U+rVV10 can choose the wrong magnetic order, or give one to a crystal that really has none.", "A U can give moments to a compound with one d electron that really has none, as it does the metal SrVO₃, and VO₂, whose ions really pair."], "caution": "The crystal's structure or ground state is in some doubt; see the notes after the results.", "values": {"band_gap_eV": 3.95, "gap_type": "indirect", "valence_top_at": "near k = (0.62, 0.1, 0.19)", "conduction_bottom_at": "zone-boundary point k = (0, 1, 0.5)", "least_direct_gap_eV": 4.1, "least_direct_gap_at": "near k = (0.71, 0, 0.19)", "sizes_of_the_largest_moments_within_atomic_spheres_μB": {"V": 0.76}}, "structure": {"cell": {"a": 5.751, "b": 7.081, "c": 3.019}, "sites": [["V", "2a", 0, 0, 0], ["F", "4h", 0.2111, 0, 0.5], ["F", "4i", 0, 0.2449, 0]], "relaxed_in": "r²SCAN+U+rVV10 (U = 1 eV on V)", "starting_structure": "a calculated one from the Materials Project"}, "ground_state": {"method": "r²SCAN+U+rVV10", "program": "dft", "energy_above_hull_meV_per_atom": 52, "band_gap_eV": 2.13, "magnetic_order": "ferromagnetic", "kind_of_order_is_decided_in_this_method": false}, "notes_on_the_results": {"notes": ["Both edges belong to the majority spin.", "The remaining notes are on the crystal's structure and ground state.", "The crystal lies 52 meV per atom above another structure of this formula, a measured one (COD 1539645) in space group P2_1/c.", "The magnetic order is undecided, since the lowest states are too close to rank with confidence."]}, "run_times": {"this_property": ["HSE06 single point with band energies (5 atoms, 147 k-points, bands at 9 k-points, spin-polarised): 12 s on 16 vCPUs (AMD EPYC)."]}}